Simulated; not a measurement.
{"title": "HF adding across the Si–N back bond of (*NH)(*O)₂SiF, with H₂O as the proton's relay, on α-cristobalite SiO₂(101) with 4.9 single silanols per nm²", "sort": "addition across a back bond", "process": "chemical etching, by neutral molecules or atoms in a vacuum, with no ions, light or solvent", "equation": "(*NH)(*O)₂SiF + HF(g) + H₂O(g) → (*O)₂SiF₂···*NH₂ + H₂O(g)", "notation": "A star marks an atom that is bound to the rest of the solid, a dot a dangling bond, and (g) one molecule or atom in the gas.", "surface": "α-cristobalite SiO₂(101) with 4.9 single silanols per nm². NH took the place of one of the O atoms that bind the reacting atom to the solid. On the reacting Si atom, F took the place of OH.", "molecules": ["HF, hydrogen fluoride", "H₂O, water"], "series": [{"series": "A molecule breaks one of a surface atom's bonds (the etchant: HF; the surface: α-cristobalite SiO₂(101) with 4.9 single silanols per nm²; the site: 1; the bond: to *NH (a back bond); the atom's end groups: F; the atom's bonds to the solid: 3; the atom's replaced neighbours: 1 NH)", "what_changes": "the proton's relay", "here": "H₂O"}, {"series": "A molecule breaks one of a surface atom's bonds (the etchant: HF; the proton's relay: H₂O; the surface: α-cristobalite SiO₂(101) with 4.9 single silanols per nm²; the site: 1; the atom's end groups: F; the atom's bonds to the solid: 3; the atom's replaced neighbours: 1 NH; the kind of bond: one to the solid)", "what_changes": "the bond", "here": "to *NH (a back bond)"}, {"series": "A molecule breaks one of a surface atom's bonds (the etchant: HF; the proton's relay: H₂O; the surface: α-cristobalite SiO₂(101) with 4.9 single silanols per nm²; the site: 1; the atom's end groups: F; the atom's bonds to the solid: 3; the kind of bond: one to the solid)", "what_changes": "the atom's replaced neighbours, and where an atom has unlike bonds the one that breaks", "here": "1 NH, bond to *NH (a back bond)"}], "method": {"slab": "The slab was cut from the bulk crystal, with two sheets of tetrahedra. Its lowest layers are held at the bulk's places, and their cut bonds are capped with H. Its top was annealed with the learned potential PET-MAD-S 1.6, and r²SCAN+rVV10 then chose among several forms. For this record DFT relaxed all but the 40 held atoms of the slab's 112 (Si₃₂NH₁₆O₆₂F), in a periodic cell of 12.86 by 12.86 Å at 99° (1.63 nm²) that is 25 Å high.", "dft": "Plane-wave PAW DFT, with a cutoff of 570 eV (around which the plane waves fade out), the Γ point alone, Gaussian smearing of 0.01 eV and a dipole correction. Each gas is one molecule in a box, at the same cutoff. Structures were converged on r²SCAN+rVV10's own forces, to 0.03 eV/Å unless a doubt says otherwise, by our optimiser, in which a learned potential only chooses the next point. Each energy is then a single point with a search for lower electronic states, magnetic ones included. The values in HSE06-D3(BJ), rev-vdW-DF2, RPBE and ωB97M-V are such single points on r²SCAN+rVV10's structures, and not those methods' own minima or saddles. RPBE has no dispersion term, so can put a state that dispersion binds, as it does a large adsorbed molecule, far too high.", "search": "Paths were searched with the potential PET-MAD (PET-MAD-S 1.6, learned from r²SCAN without spin), with D3(BJ) added. From 1 choice of reacting atoms it relaxed 192 poses with the bonds half made, tried to climb from 22 of them to saddles, and drove the bonds from 16 other starts, and found 37 paths, repeats included. 9 of the lowest paths were then tried in DFT. The record gives one that runs downhill from the gas if there is one, and otherwise the lowest, preferring those without side reactions. Each saddle has a negative curvature in DFT, and was followed down on both sides. A lower path, or another reaction altogether, may exist. Any barrier between the gas and the path's start wasn't searched for in DFT. Beside those counts, a second search from 31 new starts, with another learned potential, offered DFT two further paths. The lowest product was also sought by a second search, from new starts. Adsorbed forms were then sought again, by 236 relaxations on PET-MAD, this time also keeping those in which a proton passes to a base. DFT relaxed none of the new forms. DFT also relaxed an adsorbed form that an earlier search had met on this surface, for this step or another. That gave the adsorbed complex.", "clusters": "A value “on a cluster” is the slab's in ωB97M-V, plus the named method's less ωB97M-V's on H9F2NO3Si2, which is cut from each structure around the reacting atoms, with H on its 5 cut bonds. A gas is its own cluster. Those runs are the DFT code's, all-electron and scalar-relativistic, with the functionals in x2c-TZVPPall with added diffuse functions, and with no counterpoise correction. CCSD(T) is on restricted Hartree–Fock orbitals, with a frozen core and frozen natural orbitals, in x2c-TZVPPall, and MP2 adds the step to x2c-QZVPPall with diffuse functions, without extrapolating. Whatever the cluster leaves out, such as most of a molecule's binding by dispersion, stays the hybrid's. As a test of the cut, the change from r²SCAN+rVV10 to ωB97M-V in the barrier differs by 0.01 eV between cluster and slab, or 1% of that value.", "zero_point_terms": "They are harmonic, from the vibrations of 12 atoms at and around the reacting bonds, with all the others held.", "warnings": "The optimiser's points go through the program's interface for dynamics, which can warn of a trajectory's energy whenever the search jumps to an unrelated structure. A real change of electronic state at a given structure shows against its single point, and is then listed as a doubt."}, "known_errors": ["Where 17 saddles from the same search were set against experiments, mostly for small molecules on silicon and metals, r²SCAN+rVV10's energy from the gas was off by 0.38 eV on average (70% of their mean size), and too low in 16. Against seven measured activation energies of eliminations from silanes, halodisilanes and germanes in the gas, r²SCAN+rVV10 with zero-point terms was off by 0.18 eV on average (8%), and missed our mark on the changes between like reactions (0.28 eV off, or about 100% of their mean size). On those molecules ωB97M-V (7%) and CCSD(T) (5%) met our marks. The highest step of one atom's removal didn't predict the measured activation energies of eight whole etches of Si and SiO₂, and missed our mark. Three of those, all by halogens or their atoms, had a stage for which no path to a stable product was found, and the other five were off by 0.8 eV on average (about 80%).", "In a random 44 steps with a whole barrier, a harder search from another seed moved that by a mean 0.04 eV (3%), and lowered no highest saddle by over 0.05 eV, but in two it found only a barrier 0.3 or 0.5 eV (5 or 48%) higher. Of eight with a partial or stray path, it lowered one by 1.05 eV (75% of those barriers' mean). Of 11 with no barrier, it gave a saddle in one. ", "Energies are electronic ones, extrapolated to no smearing, with no zero-point, thermal or entropy terms and no spin–orbit coupling. They hold for this slab and coverage, and the slab's size wasn't varied for this case.", "A lower adsorbed form may still lie nearby. "], "reacting_bonds": {"mechanism_searched": "The reacting Si atom gains F, and its N gains H. The proton goes by way of H₂O, which takes it and gives up one of its own. The learned potential found no product in which those two stay apart, so they may keep a dative bond (···).", "site_and_mechanism": "by a relay", "bonds_to_form": ["Si81–F113", "O115–H114", "N85–H116"], "bonds_to_break": ["F113–H114", "O115–H116"], "bonds_free_to_break_or_stay": ["Si81–N85"]}, "outcome": "One saddle was found on the path.", "values": [{"quantity": "barrier", "definition": "The energy of the saddle less that of the adsorbed complex. The path itself starts 0.28 eV above the latter, and no barrier between those two was calculated.", "eV": {"r²SCAN+rVV10": 0.94, "CCSD(T) on a cluster": 1.14, "HSE06-D3(BJ)": 1.14, "rev-vdW-DF2": 1.0, "RPBE": 1.44, "ωB97M-V": 1.05}, "agreement": "The slab's 4 methods with dispersion span 0.20 eV, or 21% of r²SCAN+rVV10's value.", "zero_point_term_to_add_eV": {"r²SCAN+rVV10": 0.01}}, {"quantity": "saddle's energy from the gas", "definition": "The energy of the saddle less that of the reactants apart. It's negative where the saddle lies below the gas's level.", "eV": {"r²SCAN+rVV10": -0.41, "CCSD(T) on a cluster": -0.01, "HSE06-D3(BJ)": -0.12, "rev-vdW-DF2": -0.24, "RPBE": 0.7, "ωB97M-V": -0.15}, "agreement": "The slab's 4 methods with dispersion agree on the sign, and span 0.29 eV, or 71% of r²SCAN+rVV10's value. RPBE, without dispersion, has the opposite sign to r²SCAN+rVV10.", "zero_point_term_to_add_eV": {"r²SCAN+rVV10": 0.2}}, {"quantity": "reverse barrier", "definition": "The energy of the saddle less that of the path's end.", "eV": {"r²SCAN+rVV10": 0.73, "CCSD(T) on a cluster": 0.88, "HSE06-D3(BJ)": 0.78, "rev-vdW-DF2": 0.64, "RPBE": 0.8, "ωB97M-V": 0.81}, "agreement": "The slab's 4 methods with dispersion span 0.17 eV, or 23% of r²SCAN+rVV10's value.", "zero_point_term_to_add_eV": {"r²SCAN+rVV10": -0.05}}, {"quantity": "adsorption energy", "definition": "The energy of the adsorbed complex less that of the reactants apart. It's negative where the gas binds, before it reacts. Only places near the reacting sites were searched.", "eV": {"r²SCAN+rVV10": -1.35, "CCSD(T) on a cluster": -1.15, "HSE06-D3(BJ)": -1.26, "rev-vdW-DF2": -1.24, "RPBE": -0.74, "ωB97M-V": -1.2}, "agreement": "The slab's 4 methods with dispersion agree on the sign, and span 0.15 eV, or 11% of r²SCAN+rVV10's value. RPBE, without dispersion, has the same sign as r²SCAN+rVV10.", "zero_point_term_to_add_eV": {"r²SCAN+rVV10": 0.19}}, {"quantity": "reaction energy", "definition": "The energy of the products apart less that of the reactants apart. It's negative where the step releases energy. The surface after was relaxed from this path's end, and may not be in its lowest form.", "eV": {"r²SCAN+rVV10": -0.61, "CCSD(T) on a cluster": -0.43, "HSE06-D3(BJ)": -0.44, "rev-vdW-DF2": -0.43, "RPBE": 0.01, "ωB97M-V": -0.49}, "agreement": "The slab's 4 methods with dispersion agree on the sign, and span 0.18 eV, or 30% of r²SCAN+rVV10's value.", "zero_point_term_to_add_eV": {"r²SCAN+rVV10": 0.16}}, {"quantity": "reaction energy before anything leaves", "definition": "The energy of the path's end less that of the reactants apart.", "eV": {"r²SCAN+rVV10": -1.13, "CCSD(T) on a cluster": -0.88, "HSE06-D3(BJ)": -0.9, "rev-vdW-DF2": -0.88, "RPBE": -0.11, "ωB97M-V": -0.96}, "agreement": "The slab's 4 methods with dispersion agree on the sign, and span 0.25 eV, or 22% of r²SCAN+rVV10's value. RPBE, without dispersion, has the same sign as r²SCAN+rVV10.", "zero_point_term_to_add_eV": {"r²SCAN+rVV10": 0.25}}, {"quantity": "desorption energy of what leaves", "definition": "The energy of the products apart less that of the path's end. It includes the surface's relaxation afterwards, and no barrier to it was searched for.", "eV": {"r²SCAN+rVV10": 0.53, "CCSD(T) on a cluster": 0.46, "HSE06-D3(BJ)": 0.46, "rev-vdW-DF2": 0.45, "RPBE": 0.12, "ωB97M-V": 0.47}, "agreement": "The slab's 4 methods with dispersion agree on the sign, and span 0.08 eV, or 15% of r²SCAN+rVV10's value. RPBE, without dispersion, has the same sign as r²SCAN+rVV10.", "zero_point_term_to_add_eV": {"r²SCAN+rVV10": -0.08}}], "rate_constants": {"about": "log₁₀ of rates in s⁻¹ over one saddle at one site, by harmonic transition-state theory. Each takes its method's energies, and r²SCAN+rVV10's quantum vibrations of the atoms that the zero-point terms cover, with those under 50 cm⁻¹ raised to that. The spread is that of the methods with dispersion. It isn't the whole error, since tunnelling, other paths, anharmonic motion and the other atoms' entropy are left out. None is given where a barrier is too low for the theory, or from a molecule that the method binds by under 3kT. They haven't been checked against measurements, and aren't rates of growth or etching.", "tables": [{"of": "From the adsorbed complex over the saddle. The molecule can desorb instead, so this doesn't rank gases by how readily they react.", "rates": [{"celsius": 25, "log10_per_second": {"r²SCAN+rVV10": -4.4, "CCSD(T) on a cluster": -7.8, "HSE06-D3(BJ)": -7.8, "rev-vdW-DF2": -5.4, "RPBE": -12.8, "ωB97M-V": -6.3}, "spread_in_decades": 3.4}, {"celsius": 250, "log10_per_second": {"r²SCAN+rVV10": 2.2, "CCSD(T) on a cluster": 0.3, "HSE06-D3(BJ)": 0.3, "rev-vdW-DF2": 1.7, "RPBE": -2.5, "ωB97M-V": 1.2}, "spread_in_decades": 1.9}, {"celsius": 600, "log10_per_second": {"r²SCAN+rVV10": 5.7, "CCSD(T) on a cluster": 4.6, "HSE06-D3(BJ)": 4.6, "rev-vdW-DF2": 5.4, "RPBE": 2.9, "ωB97M-V": 5.1}, "spread_in_decades": 1.1}]}, {"of": "Backwards from the path's end over the saddle. The molecule can desorb instead, so this doesn't rank gases by how readily they react.", "rates": [{"celsius": 25, "log10_per_second": {"r²SCAN+rVV10": 0.4, "CCSD(T) on a cluster": -2.1, "HSE06-D3(BJ)": -0.5, "rev-vdW-DF2": 1.9, "RPBE": null, "ωB97M-V": -1.1}, "spread_in_decades": 4.0}, {"celsius": 250, "log10_per_second": {"r²SCAN+rVV10": 5.1, "CCSD(T) on a cluster": 3.7, "HSE06-D3(BJ)": 4.6, "rev-vdW-DF2": 5.9, "RPBE": null, "ωB97M-V": 4.3}, "spread_in_decades": 2.2}, {"celsius": 600, "log10_per_second": {"r²SCAN+rVV10": 7.5, "CCSD(T) on a cluster": 6.7, "HSE06-D3(BJ)": 7.2, "rev-vdW-DF2": 8.1, "RPBE": null, "ωB97M-V": 7.1}, "spread_in_decades": 1.4}]}]}, "notes": ["A separate search over sites and conformers found no product of this equation alone that lies more than 0.05 eV below this path's."], "states": {"about": "All of these are r²SCAN+rVV10's, unless a key names another method. An atom's number is its place in the cell, and a bonded neighbour is any atom within about 1.3 times the sum of the covalent radii, which at a saddle can be a mere contact. Energies count from the surface before the step, with any arriving gas far away. An imaginary wavenumber is from DFT's curvature along a direction that the optimiser's model gave, so its size is a lower limit. Stiff vibrations are the harmonic ones above 1300 cm⁻¹, of the atoms around the reacting bonds alone. A slab's gap and edges are those of the whole thin slab at its k-points, surface states and underside included, so they aren't the material's own. Where a molecule has no bound empty level, its LUMO is a state of its box. The dipole is the whole cell's, and is positive where its positive end is on top.", "in_order": [{"state": "the surface before the step", "is": "a minimum", "lengths_Å": {"Si81–N85": 1.69}, "stiff_vibrations_per_cm": [3551], "bonded_neighbours_Å": {"Si81": "F112 1.59, O78 1.62, O57 1.62, N85 1.69", "N85": "H111 1.01, Si81 1.69, Si61 1.70"}, "bader_charges_e": {"Si81": 3.34, "N85": -2.0}, "gap_eV": {"r²SCAN+rVV10": 5.98, "HSE06-D3(BJ)": 6.91}, "band_edges_from_the_vacuum_eV": {"r²SCAN+rVV10": {"highest_filled": -7.41, "lowest_empty": -1.43}, "HSE06-D3(BJ)": {"highest_filled": -8.2, "lowest_empty": -1.29}}, "dipole_e_Å": 0.06, "angles_deg": {"Si81–N85–Si61": 134}}, {"state": "the first arriving gas", "is": "a molecule of HF", "lengths_Å": {"F113–H114": 0.92}, "stiff_vibrations_per_cm": [4095], "bonded_neighbours_Å": {"F113": "H114 0.92", "H114": "F113 0.92"}, "bader_charges_e": {"F113": -0.72, "H114": 0.72}, "homo_lumo_gap_eV": {"r²SCAN+rVV10": 9.73, "HSE06-D3(BJ)": 10.74}}, {"state": "the second arriving gas", "is": "a molecule of H₂O", "lengths_Å": {"O115–H116": 0.96}, "stiff_vibrations_per_cm": [1643, 3811, 3912], "bonded_neighbours_Å": {"O115": "H116 0.96, H117 0.96", "H116": "O115 0.96"}, "bader_charges_e": {"O115": -1.14, "H116": 0.57}, "homo_lumo_gap_eV": {"r²SCAN+rVV10": 7.22, "HSE06-D3(BJ)": 7.97}}, {"state": "the adsorbed complex", "is": "a minimum off the path, the lowest that was found with the gas whole, which may lie at another site", "energy_eV": -1.35, "lengths_Å": {"O115–H114": 1.43, "F113–H114": 1.0, "O115–H116": 0.97, "H117–O105": 1.81, "F113–H103": 1.87}, "stiff_vibrations_per_cm": [1660, 2532, 3472, 3495, 3768], "bonded_neighbours_Å": {"H103": "O99 0.97", "O105": "H108 0.96, Si82 1.63", "F113": "H114 1.00", "H114": "F113 1.00", "O115": "H116 0.97, H117 0.98", "H116": "O115 0.97", "H117": "O115 0.98"}, "bader_charges_e": {"H103": 0.64, "O105": -1.44, "F113": -0.8, "H114": 0.73, "O115": -1.21, "H116": 0.62, "H117": 0.65, "sum over the atoms from the gas": -0.02}, "gap_eV": {"r²SCAN+rVV10": 5.85, "HSE06-D3(BJ)": 6.78}, "dipole_e_Å": 0.0}, {"state": "the path's start", "is": "a minimum", "energy_eV": -1.07, "lengths_Å": {"Si81–F113": 3.44, "O115–H114": 1.5, "N85–H116": 4.67, "F113–H114": 0.98, "O115–H116": 0.96, "Si81–N85": 1.68}}, {"state": "the saddle", "is": "a saddle", "energy_eV": -0.41, "lengths_Å": {"Si81–F113": 1.78, "O115–H114": 1.02, "N85–H116": 1.69, "F113–H114": 1.47, "O115–H116": 1.05, "Si81–N85": 1.79}, "angles_deg": {"H114–F113–Si81": 110, "N85–Si81–F113": 86, "F113–H114–O115": 146, "H116–O115–H114": 94, "O115–H116–N85": 152, "Si81–N85–H116": 96}, "imaginary_wavenumber_per_cm": 159, "stiff_vibrations_per_cm": [1368, 1582, 1679, 2418, 2892, 3299, 3474], "bonded_neighbours_Å": {"Si81": "O78 1.64, O57 1.69, F112 1.66, F113 1.78, N85 1.79", "N85": "H111 1.02, Si61 1.73, Si81 1.79", "F113": "Si81 1.78", "H114": "O115 1.02", "O115": "H117 0.99, H114 1.02, H116 1.05", "H116": "O115 1.05"}, "bader_charges_e": {"Si81": 3.35, "N85": -1.91, "F113": -0.85, "H114": 0.69, "O115": -1.22, "H116": 0.62}, "gap_eV": {"r²SCAN+rVV10": 6.14, "HSE06-D3(BJ)": 7.11}, "dipole_e_Å": -0.02}, {"state": "the path's end", "is": "a minimum", "energy_eV": -1.13, "lengths_Å": {"Si81–F113": 1.63, "O115–H114": 0.96, "N85–H116": 1.04, "F113–H114": 2.83, "O115–H116": 1.83, "Si81–N85": 1.99}, "stiff_vibrations_per_cm": [1607, 1643, 3093, 3453, 3718, 3857], "bonded_neighbours_Å": {"Si81": "F113 1.63, F112 1.68, O57 1.63, O78 1.64, N85 1.99", "N85": "H111 1.02, H116 1.04, Si61 1.77, Si81 1.99", "F113": "Si81 1.63", "H114": "O115 0.96", "O115": "H114 0.96, H117 0.97", "H116": "N85 1.04"}, "bader_charges_e": {"Si81": 3.36, "N85": -1.67, "F113": -0.87, "H114": 0.59, "O115": -1.17, "H116": 0.49}, "gap_eV": {"r²SCAN+rVV10": 6.59, "HSE06-D3(BJ)": 7.66}, "dipole_e_Å": -0.03}, {"state": "the surface after the step", "is": "a minimum", "lengths_Å": {"Si81–F113": 1.62, "N85–H116": 1.02, "Si81–N85": 2.05}, "stiff_vibrations_per_cm": [1589, 3396, 3482], "bonded_neighbours_Å": {"Si81": "F113 1.62, F112 1.67, O57 1.62, O78 1.64, N85 2.05", "N85": "H111 1.02, H116 1.02, Si61 1.77, Si81 2.05", "F113": "Si81 1.62", "H116": "N85 1.02"}, "bader_charges_e": {"Si81": 3.36, "N85": -1.61, "F113": -0.87, "H116": 0.43}, "gap_eV": {"r²SCAN+rVV10": 6.56, "HSE06-D3(BJ)": 7.65}, "band_edges_from_the_vacuum_eV": {"r²SCAN+rVV10": {"highest_filled": -8.17, "lowest_empty": -1.61}, "HSE06-D3(BJ)": {"highest_filled": -9.09, "lowest_empty": -1.43}}, "dipole_e_Å": -0.15}, {"state": "the leaving gas", "is": "a molecule of H₂O", "lengths_Å": {"O115–H114": 0.96}, "stiff_vibrations_per_cm": [1642, 3810, 3911], "bonded_neighbours_Å": {"H114": "O115 0.96", "O115": "H114 0.96, H117 0.96"}, "bader_charges_e": {"H114": 0.57, "O115": -1.14}, "homo_lumo_gap_eV": {"r²SCAN+rVV10": 7.22, "HSE06-D3(BJ)": 7.97}}]}, "structures": {"about": "Positions in Å of the reacting groups and the atoms that hold them, with the vacuum along +z. The minima and saddles are r²SCAN+rVV10's. The slab is periodic in its plane, so two bonded atoms may be printed a cell apart.", "the path's start": "O57 5.29 11.18 11.59; Si61 7.38 14.09 11.89; O78 3.63 13.02 12.44; Si81 5.03 12.28 12.75; N85 6.31 13.34 12.97; H111 6.28 13.76 13.90; F112 4.74 11.46 14.10; F113 5.54 14.28 15.51; H114 4.73 14.81 15.58; O115 3.49 15.65 15.69; H116 3.59 16.45 15.16; H117 2.69 15.24 15.34", "the saddle": "O57 5.43 11.40 11.58; Si61 7.36 14.05 11.87; O78 3.63 12.95 12.44; Si81 4.96 12.17 13.00; N85 6.28 13.38 13.06; H111 6.78 13.34 13.94; F112 4.74 10.69 13.72; F113 4.55 12.72 14.65; H114 4.35 14.17 14.68; O115 4.68 15.08 14.32; H116 5.35 14.66 13.64; H117 3.95 15.54 13.84", "the path's end": "O57 5.62 11.31 11.73; Si61 7.37 14.12 11.82; O78 3.75 13.09 12.46; Si81 4.89 12.04 12.99; N85 6.28 13.46 13.05; H111 6.90 13.12 13.79; F112 3.87 10.73 13.29; F113 5.20 12.03 14.59; H114 4.33 14.61 15.36; O115 4.71 15.17 14.68; H116 5.75 14.21 13.52; H117 3.94 15.55 14.23"}, "run_times": ["relaxations with the learned potential PET-MAD and D3(BJ) (112 atoms): 49 s on 8 vCPUs (AMD EPYC).", "r²SCAN+rVV10 relaxation, with the learned potential PET-MAD choosing the steps, 16 runs (112 to 117 atoms): 42 to 224 s each on 16 vCPUs (AMD EPYC, AMD EPYC 9755, Intel Xeon, Intel Xeon 6975P-C, Intel Xeon Platinum 8259CL).", "r²SCAN+rVV10 single point, with a search for lower electronic states, 19 runs (112 to 117 atoms): 49 to 140 s each on 16 vCPUs (AMD EPYC, AMD EPYC 9755, Intel Xeon).", "search for the lowest product with the learned potential PET-MAD and D3(BJ), 3 runs (114 to 117 atoms): 193 to 494 s each on 16 vCPUs (AMD EPYC).", "search for the step's paths with the learned potential PET-MAD and D3(BJ) (117 atoms): 2,002 s on 16 vCPUs (AMD EPYC).", "starts for a second search with the learned potential PET-MAD and D3(BJ) (117 atoms): 210 s on 8 vCPUs (Intel Xeon).", "searches for saddles and their ends with a learned potential, and not DFT (117 atoms): 48 s on one shared H100.", "single points on a second search's paths with the learned potential PET-MAD and D3(BJ) (117 atoms): 162 s on 4 vCPUs (Intel Xeon).", "r²SCAN+rVV10 relaxation of a molecule in the DFT code, with the learned potential PET-MAD choosing the steps, 3 runs (2 to 3 atoms): 11 to 31 s each on 8 vCPUs (AMD EPYC, AMD EPYC 9755).", "r²SCAN+rVV10 single point of a molecule in the DFT code, with a search for lower electronic states, 3 runs (2 to 3 atoms): 12 to 30 s each on 8 vCPUs (AMD EPYC, AMD EPYC 9755).", "r²SCAN+rVV10 search for saddles and their ends in the DFT code, with the learned potential PET-MAD choosing the steps (117 atoms): 2,051 s on 16 vCPUs (Intel Xeon).", "first guesses at the step's saddles with the learned potential PET-MAD and D3(BJ) (114 atoms): 232 s on 16 vCPUs (AMD EPYC).", "relaxations with a learned potential, and not DFT (114 atoms): 52 s on one shared H100.", "checks of the proposed structures with the learned potential PET-MAD and D3(BJ) (114 atoms): 22 s on 8 vCPUs (Intel Xeon).", "rev-vdW-DF2 single point of a molecule in the DFT code, with a search for lower electronic states, 3 runs (2 to 3 atoms): 9 to 33 s each on 8 vCPUs (AMD EPYC, AMD EPYC 9755).", "RPBE single point of a molecule in the DFT code, with a search for lower electronic states, 3 runs (2 to 3 atoms): 6 to 33 s each on 8 vCPUs (AMD EPYC, Intel Xeon).", "HSE06-D3(BJ) single point of a molecule in the DFT code, with a search for lower electronic states, 3 runs (2 to 3 atoms): 12 to 23 s each on 8 vCPUs (AMD EPYC, AMD EPYC 9755).", "ωB97M-V single point of a molecule in the DFT code, with a search for lower electronic states, 3 runs (2 to 3 atoms): 30 to 134 s each on 8 vCPUs (AMD EPYC, AMD EPYC 9755).", "rev-vdW-DF2 single point, with a search for lower electronic states (112 atoms): 51 s on 16 vCPUs (AMD EPYC).", "RPBE single point, with a search for lower electronic states (112 atoms): 48 s on 16 vCPUs (AMD EPYC).", "HSE06-D3(BJ) single point, with a search for lower electronic states (112 atoms): 262 s on 16 vCPUs (Intel Xeon).", "ωB97M-V single point, with a search for lower electronic states (112 atoms): 1,061 s on 16 vCPUs (Intel Xeon).", "rev-vdW-DF2 single points on 4 structures in the DFT code, with a search for lower electronic states (117 atoms): 328 s on 16 vCPUs (AMD EPYC 9755).", "RPBE single points on 4 structures in the DFT code, with a search for lower electronic states (117 atoms): 233 s on 16 vCPUs (AMD EPYC 9755).", "HSE06-D3(BJ) single points on 4 structures in the DFT code, with a search for lower electronic states (117 atoms): 65 s on one H100.", "ωB97M-V single points on 4 structures in the DFT code, with a search for lower electronic states (117 atoms): 108 s on one H100.", "r²SCAN+rVV10 force constants by finite differences in the DFT code, 5 runs (112 to 117 atoms): 555 to 1,673 s each on 16 vCPUs (AMD EPYC, AMD EPYC 9755, Intel Xeon).", "r²SCAN+rVV10 force constants by finite differences in the DFT code, 3 runs (2 to 3 atoms): 25 to 202 s each on 8 vCPUs (AMD EPYC, Intel Xeon).", "search for adsorbed complexes with the learned potential PET-MAD and D3(BJ), 2 runs (117 atoms): 592 to 695 s each on 16 vCPUs (Intel Xeon).", "single points of a molecule or a capped cluster in HSE06-D3(BJ), ωB97M-V, r²SCAN+rVV10, in a triple-zeta basis, in the DFT code, 8 runs (2 to 17 atoms): 3 to 22 s each on 8 vCPUs (AMD EPYC, Intel Xeon).", "CCSD(T) of a molecule or a capped cluster in a triple-zeta basis, with MP2 in a quadruple-zeta one, in the DFT code, 5 runs (12 to 17 atoms): 35 to 94 s each on 16 vCPUs (AMD EPYC, AMD EPYC 9755, Intel Xeon).", "CCSD(T) of a molecule or a capped cluster in a triple-zeta basis, with MP2 in a quadruple-zeta one, in the DFT code, 3 runs (2 to 3 atoms): 4 to 12 s each on 8 vCPUs (AMD EPYC, Intel Xeon)."]}